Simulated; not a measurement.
{"material": "R-3m PdCoO₂(01-12) on Pm-3m ErMg(100)", "family": "joints between two conductors", "design": {"substrate": "ErMg", "film": "PdCoO2", "fit": 1}, "method": "One abrupt interface between two stoichiometric slabs in vacuum, at 0 K, with the film strained to the substrate. Indices are on the axes of each space group's standard setting. Each crystal was relaxed beforehand in r²SCAN+rVV10 in VASP. The learned potential PET-MAD ranked its faces and endings, and with D3 chose the arrangement, and but for magnetic metals and some other magnets set the film's thinning and inner displacements and each slab's far face, which DFT holds as they are. r²SCAN+rVV10 in our DFT code (PAW, 480 eV, dipole correction) relaxed up to 6 Å on each side of the interface, and the same atoms of each slab alone, for up to three pairs of endings. The values are those of the pair with the highest work of separation less the cost of its two cuts, which is the potential's less what the bare slabs gain in DFT.", "check_against_measurements": {"summary": "The works were compared with published values for 30 pairs. The 6 pairs of solid elements, whose values rest on estimated surface energies, were 0.27 J/m² off (root mean square), but the 24 of a metal on a carbide, nitride or boride, mostly measured as liquid drops and then raised by 28% (the median by which the solid metals' calculated surface energies exceed their liquids' measured surface tensions), were 1.3 J/m² too high on average, and their differences hardly beat predicting none (1.15 against 1.26 J/m²). The work functions of 41 faces, nearly all of elements, were 0.31 eV off, and 0.11 eV too low on average. Works between other compounds, and the distance, are unchecked. About a fifth of the library was added after this comparison: most of its magnets, ordered alloys and semimetals, every crystal of over 24 atoms, and those with Pr, Nd or a noble gas.", "properties": {"work of separation": {"bar": "missed, with an error in a change of 1.18 J/m², against a bar of 0.45 and 1.44 for predicting no change", "least_change_taken_as_resolved": "1.45 J/m²"}, "contact potential": {"bar": "missed, with an error in a change of 0.41 eV, against a bar of 0.30 and 0.82 for predicting no change", "least_change_taken_as_resolved": "0.45 eV"}}}, "warnings": ["The 4f electrons of Er are held in the core, as for a trivalent atom, by pslibrary's PAW files with an added f projector that was set by agreement with VASP.", "Nothing tests how far the two crystals would react in time, or whether this interface could be grown. Other faces, endings or oxygen contents can give very different values."], "caution": "Some of these results are doubtful; see the notes after them.", "substrate": {"formula": "ErMg", "space_group": "Pm-3m", "lattice_lengths_A": [3.749, 3.749, 3.749], "face": "(100)", "cells_in_the_ending": 1, "outer_planes_before_relaxing": "Er, Mg at 1.9 Å", "on_the_relaxed_bare_face": "each element's outermost atom lies at a depth of 0.0 Å for Er and 1.8 Å for Mg", "bare_work_function_eV": 3.09}, "film": {"formula": "PdCoO2", "space_group": "R-3m", "lattice_lengths_A": [2.817, 2.817, 17.74], "face": "(01-12)", "cells_in_the_ending": 1, "outer_planes_before_relaxing": "O, PdCo at 0.5 Å, O at 1.1 Å, O at 2.4 Å", "on_the_relaxed_bare_face": "each element's outermost atom lies at a depth of 0.0 Å for O, 0.5 Å for Co and 0.5 Å for Pd", "note": "The lattice lengths are the unstrained crystal's, and the bare levels the strained film's.", "bare_work_function_eV": 5.0}, "fit": "8 cells of PdCoO₂(01-12) on 10 of ErMg(100), with [6-4-21] along [01-1], in 140.5 Å² and 240 atoms; the film is strained by +1.6% and +0.1% in the plane and −0.6% along its normal", "values": {"work_of_separation_J_per_m2": 3.8, "shortest_distance_across_A": 2.03, "contact_potential_eV": 1.91}, "standard_errors": {}, "definitions": {"work_of_separation_J_per_m2": "The energy to part the interface into two relaxed slabs, with the film still strained.", "shortest_distance_across_A": "The shortest distance between an atom of the substrate and one of the film.", "contact_potential_eV": "The film's work function less the substrate's, on the bare faces that join."}, "search": ["the learned potential PET-MAD, with D3's dispersion, relaxed 32 placings of 2 pairs of endings, and has a work of separation of 3.61 J/m² for this one", "ErMg ends, before relaxing and in one cell of its face, in Er, Mg at 1.9 Å", "PdCoO₂ ends, before relaxing and in one cell of its face, in O, PdCo at 0.5 Å, O at 1.1 Å, O at 2.4 Å", "the potential has no spin, and was given Y in place of Er"], "other_endings": ["in the same DFT with ErMg ending in Mg, Er at 1.9 Å, which ranks 0.75 J/m² behind: contact potential +1.44 eV and work of separation 3.06 J/m², with a bare work function of 3.56 eV for ErMg and O–Mg nearest across (its joined cell's furthest atom, of O, moved 2.93 Å; less sure, for a rearranged joined cell, the start of a reaction or of mixing and a slab that may have changed form)"], "bonding": "shortest distance across 2.03 Å (O–Er, the film's atom first); contacts within 1.17 times their covalent radii and 0.7 Å of both atoms' shortest: O–Er 13.5 per nm² at 2.03–2.63 Å, Co–Er 8.5 per nm² at 2.42–2.89 Å, Pd–Er 6.4 per nm² at 2.49–2.89 Å", "structure": {"cell_A": [[-7.497, 7.497, 0.0], [-11.246, -7.497, 0.0], [0.0, 0.0, 40.32]], "symbols": "Mg Er Mg Er Mg Er Mg Er Mg Er Mg Er Mg Er Mg Er Mg Er Mg Er Mg Er Mg Er Mg Er Mg Er Mg Er Mg Er Mg Er Mg Er Mg Er Mg Er Mg Er Mg Er Mg Er Mg Er Mg Er Mg Er Mg Er Mg Er Mg Er Mg Er Mg Er Mg Er Mg Er Mg Er Mg Er Mg Er Mg Er Mg Er Mg Er Mg Er O Co Pd O O Co Pd O O Co Pd O O Co Pd O O Co Pd O O Co Pd O O Co Pd O O Co Pd O O Co Pd O O Co Pd O O Co Pd O O Co Pd O O Co Pd O O Co Pd O O Co Pd O O Co Pd O O Co Pd O O Co Pd O O Co Pd O O Co Pd O O Co Pd O O Co Pd O O Co Pd O O Co Pd O O Co Pd O O Co Pd O O Co Pd O O Co Pd O O Co Pd O O Co Pd O O Co Pd O O Co Pd O O Co Pd O O Co Pd O O Co Pd O O Co Pd O O Co Pd O O Co Pd O O Co Pd O O Co Pd O", "substrate_atoms": 80, "positions_from_the_learned_potential_A": [[-13.12, 1.87, 7.34], [-15.0, 0.0, 9.33], [-13.12, 1.87, 11.27], [-14.99, 0.0, 13.17], [-13.12, 1.87, 15.05], [-14.96, -0.02, 17.01], [-13.1, 1.91, 19.03], [-14.77, -0.26, 20.88], [-9.37, -1.87, 7.34], [-11.25, -3.75, 9.33], [-9.37, -1.87, 11.27], [-11.25, -3.75, 13.17], [-9.37, -1.87, 15.05], [-11.19, -3.81, 16.91], [-9.66, -1.83, 18.84], [-11.14, -4.12, 21.14], [-9.37, 1.87, 7.34], [-11.25, 0.0, 9.33], [-9.37, 1.87, 11.27], [-11.25, 0.0, 13.17], [-9.37, 1.87, 15.05], [-11.31, 0.03, 16.91], [-9.75, 1.93, 18.89], [-11.25, -0.09, 21.33], [-9.37, 5.62, 7.34], [-11.25, 3.75, 9.33], [-9.37, 5.62, 11.27], [-11.25, 3.75, 13.17], [-9.37, 5.62, 15.05], [-11.32, 3.79, 16.93], [-9.48, 5.63, 18.84], [-11.63, 3.82, 21.25], [-5.62, -1.87, 7.34], [-7.5, -3.75, 9.33], [-5.62, -1.87, 11.27], [-7.5, -3.75, 13.17], [-5.62, -1.87, 15.05], [-7.48, -3.69, 17.02], [-5.48, -1.72, 18.95], [-7.66, -3.29, 20.83], [-5.62, 1.87, 7.34], [-7.5, 0.0, 9.33], [-5.62, 1.87, 11.27], [-7.5, 0.0, 13.17], [-5.62, 1.87, 15.05], [-7.55, 0.02, 17.02], [-5.5, 1.87, 18.89], [-7.76, 0.16, 20.7], [-16.87, -1.87, 7.34], [-7.5, 3.75, 9.33], [-16.87, -1.87, 11.27], [-7.5, 3.75, 13.17], [-5.62, 5.62, 15.05], [-7.54, 3.7, 17.0], [-5.58, 5.5, 18.88], [-7.7, 3.65, 20.72], [-13.12, -5.62, 7.34], [-3.75, 0.0, 9.33], [-13.12, -5.62, 11.27], [-3.75, 0.0, 13.17], [-1.87, 1.87, 15.05], [-3.73, 0.03, 16.92], [-13.01, -5.64, 18.77], [-3.43, 0.17, 21.0], [-13.12, -1.87, 7.34], [-3.75, 3.75, 9.33], [-13.12, -1.87, 11.27], [-3.75, 3.75, 13.17], [-13.12, -1.87, 15.05], [-14.95, -3.75, 16.97], [-12.89, -1.99, 18.84], [-14.82, -3.71, 21.01], [-9.37, -5.62, 7.34], [-0.0, 0.0, 9.33], [-9.37, -5.62, 11.27], [0.0, 0.0, 13.17], [-9.37, -5.62, 15.05], [-18.69, -0.05, 16.99], [-9.25, -5.64, 18.94], [-18.38, -0.08, 21.06], [-3.23, 2.43, 32.98], [-4.49, 3.67, 32.46], [-12.6, -4.79, 32.43], [-5.47, 2.06, 32.04], [-4.14, 3.72, 30.66], [-5.04, 2.13, 30.17], [-13.47, -3.49, 30.14], [-6.4, 3.36, 29.65], [-4.57, 2.21, 28.34], [-5.93, 3.43, 27.82], [-2.65, 2.49, 27.82], [-6.83, 1.84, 27.32], [-5.48, 3.5, 26.0], [-6.37, 1.89, 25.51], [-14.82, -3.69, 25.5], [-12.93, -3.4, 24.98], [-5.85, 1.94, 23.68], [-12.59, -3.23, 22.99], [-3.93, 2.18, 23.14], [-13.3, -4.87, 22.17], [-2.76, -0.38, 32.98], [-4.02, 0.86, 32.46], [-0.89, -0.1, 32.43], [-5.0, -0.75, 32.04], [-3.68, 0.91, 30.66], [-4.57, -0.68, 30.17], [-1.76, 1.2, 30.14], [-5.93, 0.54, 29.65], [-4.1, -0.6, 28.34], [-5.46, 0.62, 27.82], [-2.18, -0.32, 27.82], [-6.36, -0.97, 27.32], [-5.0, 0.68, 26.01], [-5.91, -0.91, 25.49], [-3.08, 1.0, 25.54], [-12.46, -6.21, 24.96], [-5.42, -0.86, 23.67], [-12.06, -6.11, 22.95], [-3.45, -0.68, 23.34], [-1.57, -0.25, 22.23], [-8.85, -1.32, 32.98], [-10.12, -0.08, 32.46], [-6.98, -1.04, 32.43], [-11.09, -1.69, 32.04], [-9.77, -0.02, 30.66], [-10.66, -1.62, 30.17], [-7.85, 0.26, 30.14], [-12.02, -0.39, 29.65], [-10.19, -1.54, 28.34], [-11.55, -0.32, 27.82], [-8.27, -1.26, 27.82], [-12.44, -1.91, 27.29], [-11.08, -0.25, 25.98], [-12.01, -1.82, 25.46], [-9.17, 0.02, 25.45], [-7.26, 0.31, 24.96], [-11.61, -1.71, 23.5], [-6.65, 0.39, 23.06], [-9.54, -1.52, 22.94], [-7.54, -1.29, 22.3], [-14.94, -2.26, 32.98], [-16.21, -1.02, 32.46], [-13.07, -1.97, 32.43], [-5.94, 4.87, 32.04], [-15.86, -0.96, 30.66], [-5.51, 4.94, 30.17], [-13.94, -0.68, 30.14], [-6.87, 6.17, 29.65], [-5.04, 5.02, 28.34], [-6.4, 6.24, 27.82], [-14.37, -2.19, 27.82], [-7.29, 4.65, 27.34], [-17.21, -1.16, 25.99], [-6.87, 4.73, 25.53], [-15.28, -0.88, 25.52], [-13.37, -0.6, 25.02], [-6.43, 4.82, 23.72], [-13.05, -0.53, 23.09], [-15.82, -2.28, 23.13], [-13.96, -2.01, 22.29], [-9.79, 4.3, 32.98], [-3.56, -1.96, 32.46], [-7.92, 4.59, 32.43], [-12.03, 3.94, 32.04], [-3.21, -1.9, 30.66], [-11.6, 4.01, 30.17], [-8.78, 5.88, 30.14], [-5.46, -2.27, 29.65], [-11.13, 4.08, 28.34], [-4.99, -2.19, 27.82], [-9.21, 4.37, 27.82], [-5.89, -3.79, 27.29], [-4.54, -2.13, 26.01], [-12.91, 3.78, 25.48], [-10.1, 5.66, 25.62], [-8.23, 5.96, 25.05], [-12.38, 3.84, 23.57], [-7.79, 5.95, 23.1], [-10.32, 4.13, 23.37], [-8.5, 4.36, 22.58], [-8.38, -4.13, 32.98], [-9.65, -2.89, 32.46], [-6.51, -3.85, 32.43], [-10.63, -4.5, 32.04], [-9.3, -2.84, 30.66], [-10.19, -4.43, 30.17], [-7.38, -2.55, 30.14], [-11.55, -3.2, 29.65], [-9.72, -4.35, 28.34], [-11.08, -3.13, 27.82], [-7.81, -4.07, 27.82], [-11.98, -4.72, 27.28], [-10.64, -3.04, 25.97], [-11.57, -4.62, 25.45], [-8.71, -2.76, 25.48], [-6.79, -2.5, 24.97], [-11.19, -4.49, 23.49], [-6.26, -2.43, 23.1], [-9.16, -4.3, 23.17], [-7.19, -4.04, 22.71], [-9.32, 1.49, 32.98], [-10.58, 2.73, 32.46], [-7.45, 1.77, 32.43], [-11.56, 1.13, 32.04], [-10.24, 2.79, 30.66], [-11.13, 1.2, 30.17], [-8.32, 3.07, 30.14], [-12.49, 2.42, 29.65], [-10.66, 1.27, 28.34], [-12.02, 2.49, 27.82], [-8.74, 1.55, 27.82], [-12.91, 0.9, 27.29], [-11.55, 2.55, 25.99], [-12.44, 0.96, 25.47], [-9.61, 2.79, 25.56], [-7.72, 3.11, 25.06], [-11.96, 0.99, 23.5], [-7.13, 3.19, 23.16], [-9.85, 1.42, 22.98], [-7.85, 1.72, 22.22], [-15.41, 0.56, 32.98], [-9.18, -5.7, 32.46], [-13.54, 0.84, 32.43], [-17.65, 0.19, 32.04], [-8.83, -5.65, 30.66], [-17.22, 0.26, 30.17], [-14.41, 2.13, 30.14], [-11.08, -6.02, 29.65], [-16.75, 0.34, 28.34], [-10.62, -5.94, 27.82], [-14.83, 0.62, 27.82], [-0.26, -0.03, 27.3], [-10.18, -5.84, 25.96], [-18.6, 0.06, 25.47], [-15.73, 1.93, 25.5], [-13.8, 2.19, 24.97], [-18.23, 0.15, 23.51], [-13.34, 2.25, 23.08], [-16.28, 0.49, 23.17], [-14.35, 0.75, 22.67]], "relaxed_positions_A": [[-13.12, 1.87, 7.34], [-15.0, 0.0, 9.33], [-13.12, 1.87, 11.27], [-14.99, 0.0, 13.17], [-13.12, 1.87, 15.05], [-14.95, -0.04, 16.94], [-13.09, 1.92, 18.87], [-14.69, -0.2, 20.75], [-9.37, -1.87, 7.34], [-11.25, -3.75, 9.33], [-9.37, -1.87, 11.27], [-11.25, -3.75, 13.17], [-9.37, -1.87, 15.05], [-11.18, -3.79, 16.75], [-9.68, -1.88, 18.69], [-11.09, -4.22, 21.05], [-9.37, 1.87, 7.34], [-11.25, 0.0, 9.33], [-9.37, 1.87, 11.27], [-11.25, 0.0, 13.17], [-9.37, 1.87, 15.05], [-11.3, 0.05, 16.84], [-9.76, 1.99, 18.77], [-11.29, -0.16, 21.23], [-9.37, 5.62, 7.34], [-11.25, 3.75, 9.33], [-9.37, 5.62, 11.27], [-11.25, 3.75, 13.17], [-9.37, 5.62, 15.05], [-11.32, 3.84, 16.87], [-9.46, 5.66, 18.79], [-11.76, 3.75, 21.23], [-5.62, -1.87, 7.34], [-7.5, -3.75, 9.33], [-5.62, -1.87, 11.27], [-7.5, -3.75, 13.17], [-5.62, -1.87, 15.05], [-7.46, -3.65, 16.98], [-5.47, -1.63, 18.96], [-7.71, -3.28, 20.74], [-5.62, 1.87, 7.34], [-7.5, 0.0, 9.33], [-5.62, 1.87, 11.27], [-7.5, 0.0, 13.17], [-5.62, 1.87, 15.05], [-7.54, 0.02, 16.99], [-5.53, 1.8, 18.85], [-7.99, 0.14, 20.63], [-16.87, -1.87, 7.34], [-7.5, 3.75, 9.33], [-16.87, -1.87, 11.27], [-7.5, 3.75, 13.17], [-5.62, 5.62, 15.05], [-7.54, 3.69, 16.97], [-5.58, 5.54, 18.75], [-7.65, 3.66, 20.63], [-13.12, -5.62, 7.34], [-3.75, 0.0, 9.33], [-13.12, -5.62, 11.27], [-3.75, 0.0, 13.17], [-1.87, 1.87, 15.05], [-3.72, 0.03, 16.87], [-12.92, -5.58, 18.56], [-3.07, 0.54, 20.95], [-13.12, -1.87, 7.34], [-3.75, 3.75, 9.33], [-13.12, -1.87, 11.27], [-3.75, 3.75, 13.17], [-13.12, -1.87, 15.05], [-14.98, -3.77, 16.93], [-12.87, -2.0, 18.67], [-14.7, -3.62, 20.81], [-9.37, -5.62, 7.34], [-0.0, 0.0, 9.33], [-9.37, -5.62, 11.27], [0.0, 0.0, 13.17], [-9.37, -5.62, 15.05], [-18.71, -0.08, 16.91], [-9.29, -5.64, 18.73], [-18.24, -0.14, 21.02], [-3.29, 2.37, 32.8], [-4.55, 3.61, 32.28], [-12.66, -4.84, 32.24], [-5.53, 2.0, 31.85], [-4.2, 3.67, 30.47], [-5.1, 2.07, 29.99], [-13.53, -3.55, 29.96], [-6.46, 3.3, 29.47], [-4.63, 2.15, 28.16], [-5.99, 3.37, 27.64], [-2.71, 2.43, 27.64], [-6.89, 1.78, 27.15], [-5.53, 3.44, 25.83], [-6.42, 1.83, 25.34], [-14.85, -3.74, 25.34], [-12.98, -3.46, 24.78], [-5.86, 1.88, 23.55], [-12.61, -3.27, 22.72], [-4.01, 2.22, 22.95], [-13.41, -4.99, 21.96], [-2.82, -0.44, 32.8], [-4.08, 0.8, 32.28], [-0.95, -0.16, 32.24], [-5.06, -0.81, 31.85], [-3.74, 0.85, 30.47], [-4.63, -0.74, 29.99], [-1.82, 1.14, 29.96], [-5.99, 0.48, 29.47], [-4.16, -0.66, 28.16], [-5.52, 0.56, 27.64], [-2.24, -0.38, 27.64], [-6.42, -1.03, 27.14], [-5.06, 0.62, 25.83], [-5.95, -0.97, 25.31], [-3.13, 0.94, 25.35], [-12.51, -6.27, 24.78], [-5.43, -0.92, 23.49], [-12.05, -6.18, 22.72], [-3.47, -0.75, 23.08], [-1.53, -0.38, 22.1], [-8.91, -1.38, 32.8], [-10.18, -0.14, 32.28], [-7.04, -1.1, 32.24], [-11.15, -1.74, 31.85], [-9.83, -0.08, 30.47], [-10.72, -1.67, 29.99], [-7.91, 0.2, 29.96], [-12.08, -0.45, 29.47], [-10.25, -1.6, 28.16], [-11.61, -0.38, 27.64], [-8.34, -1.32, 27.64], [-12.51, -1.97, 27.11], [-11.14, -0.31, 25.8], [-12.06, -1.88, 25.27], [-9.21, -0.05, 25.28], [-7.31, 0.24, 24.76], [-11.64, -1.77, 23.28], [-6.64, 0.34, 22.88], [-9.56, -1.6, 22.75], [-7.57, -1.36, 22.09], [-15.0, -2.31, 32.8], [-16.27, -1.08, 32.28], [-13.13, -2.03, 32.24], [-6.0, 4.82, 31.85], [-15.92, -1.02, 30.47], [-5.57, 4.89, 29.99], [-14.0, -0.74, 29.96], [-6.93, 6.11, 29.47], [-5.1, 4.96, 28.16], [-6.46, 6.18, 27.64], [-14.43, -2.25, 27.64], [-7.36, 4.59, 27.17], [-17.25, -1.22, 25.82], [-6.91, 4.68, 25.36], [-15.31, -0.94, 25.37], [-13.42, -0.67, 24.85], [-6.41, 4.77, 23.58], [-13.03, -0.55, 22.86], [-15.84, -2.33, 22.95], [-14.01, -2.0, 22.08], [-9.85, 4.25, 32.8], [-3.62, -2.01, 32.28], [-7.98, 4.53, 32.24], [-12.09, 3.88, 31.85], [-3.27, -1.96, 30.47], [-11.66, 3.95, 29.99], [-8.84, 5.82, 29.96], [-5.52, -2.33, 29.47], [-11.19, 4.02, 28.16], [-5.05, -2.25, 27.64], [-9.27, 4.31, 27.64], [-5.95, -3.84, 27.12], [-4.58, -2.18, 25.83], [-12.97, 3.72, 25.3], [-10.14, 5.63, 25.44], [-8.27, 5.9, 24.87], [-12.39, 3.79, 23.43], [-7.72, 5.89, 22.88], [-10.3, 4.1, 23.21], [-8.48, 4.29, 22.42], [-8.44, -4.19, 32.8], [-9.71, -2.95, 32.28], [-6.57, -3.91, 32.24], [-10.69, -4.56, 31.85], [-9.36, -2.89, 30.47], [-10.25, -4.49, 29.99], [-7.44, -2.61, 29.96], [-11.61, -3.26, 29.47], [-9.78, -4.41, 28.16], [-11.14, -3.19, 27.64], [-7.87, -4.13, 27.64], [-12.04, -4.78, 27.11], [-10.69, -3.1, 25.79], [-11.63, -4.68, 25.26], [-8.75, -2.82, 25.32], [-6.84, -2.56, 24.81], [-11.24, -4.54, 23.3], [-6.26, -2.48, 22.89], [-9.16, -4.36, 23.04], [-7.2, -4.11, 22.53], [-9.38, 1.43, 32.8], [-10.64, 2.67, 32.28], [-7.51, 1.72, 32.24], [-11.62, 1.07, 31.85], [-10.3, 2.73, 30.47], [-11.19, 1.14, 29.99], [-8.38, 3.01, 29.96], [-12.55, 2.36, 29.47], [-10.72, 1.21, 28.16], [-12.08, 2.44, 27.64], [-8.8, 1.5, 27.64], [-12.97, 0.84, 27.12], [-11.6, 2.5, 25.82], [-12.49, 0.91, 25.29], [-9.66, 2.74, 25.4], [-7.78, 3.05, 24.87], [-11.96, 0.96, 23.37], [-7.08, 3.14, 22.99], [-9.87, 1.4, 22.81], [-7.88, 1.7, 22.05], [-15.47, 0.5, 32.8], [-9.24, -5.76, 32.28], [-13.6, 0.78, 32.24], [-17.71, 0.13, 31.85], [-8.89, -5.71, 30.47], [-17.28, 0.2, 29.99], [-14.47, 2.08, 29.96], [-11.14, -6.07, 29.47], [-16.81, 0.28, 28.16], [-10.68, -6.0, 27.64], [-14.9, 0.56, 27.64], [-0.33, -0.09, 27.12], [-10.23, -5.9, 25.8], [-18.64, 0.01, 25.29], [-15.77, 1.87, 25.36], [-13.85, 2.14, 24.82], [-18.22, 0.1, 23.38], [-13.34, 2.19, 22.89], [-16.26, 0.43, 23.06], [-14.36, 0.72, 22.55]], "largest_force_eV_per_A": 0.043}, "notes_on_the_results": {"known_limit": "Where our DFT code holds a lanthanide's 4f shell in the core, it uses pslibrary's PAW files with an added f projector. That projector was set by agreement with VASP, so a repeat in VASP isn't wholly independent. "}, "run_times": ["structure search with the learned potential PET-MAD and D3 (240 atoms): 608 s on 16 vCPUs (AMD EPYC).", "r²SCAN+rVV10 relaxation of a slab in our DFT code, 8 runs (80 to 240 atoms): 69 to 3,909 s each on 16 vCPUs (Intel Xeon).", "r²SCAN+rVV10 single point of a slab in our DFT code, 2 runs (240 atoms): 621 to 1,039 s each on 60 vCPUs (AMD EPYC, Intel Xeon).", "r²SCAN+rVV10 single point of a slab in our DFT code, 3 runs (80 to 160 atoms): 90 to 1,132 s each on 16 vCPUs (Intel Xeon)."]}